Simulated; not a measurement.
{"formula": "La2CoAu", "space_group": "R-3m", "property": "Mössbauer parameters", "of": {"nucleus": "197Au"}, "method": {"name": "r²SCAN", "program": "dft", "known_error": "Those of linear gold(I) were 11 to 38% too small, and those of square-planar gold(III) up to 1.9 mm/s off, most of all where the measured one is near zero."}, "notes": ["Spin–orbit coupling is left out, which can move the gradients at and beside Au. In our tests it moved some heavy elements' by next to nothing, and Bi's in Bi₂Se₃ by over half.", "The line was fitted to shifts from −1.47 to +2.45 mm/s, so one outside that range may be further off.", "The remaining notes are on the crystal's structure and ground state.", "r²SCAN puts the magnetic metals Cr, Fe and Co too low in energy beside many of their compounds, so one that has been made can seem unstable, most of all where that element is among its competing phases."], "caution": "Some of these results are doubtful; see the notes after them.", "structure": {"cell": {"a": 4.08, "c": 21.887}, "sites": [["La", "6c", 0, 0, 0.2633], ["Co", "3a", 0, 0, 0], ["Au", "3b", 0, 0, 0.5]], "relaxed_in": "r²SCAN", "starting_structure": "a calculated one from the Alexandria database"}, "values": {"sites": {"Au": {"isomer_shift_mm_per_s": null, "quadrupole_splitting_mm_per_s": -0.03}}}, "ground_state": {"method": "r²SCAN", "program": "dft", "energy_above_hull_meV_per_atom": 191, "magnetic_order": "none"}, "notes_on_the_results": {"notes": ["The parameters are for atoms at rest. Velocities are for the γ ray of 77.3 keV. The splitting has the sign of eQVzz, for the ground level's tabulated quadrupole moment Q of +547 mb (Stone, IAEA, INDC(NDS)-0833, 2021).", "At Au the isomer shift comes out as +8.91 mm/s.", "At Au, a coarser mesh of k-points changes the quadrupole splitting by 0.01 mm/s.", "So its gradient, in 10²¹ V/m², isn't given as a value: Vzz = −0.33 along c and η = 0.", "By Löwdin's projections in the DFT code, Au's d orbitals hold 9.65 electrons, and dxy + dx²−y² − (dxz + dyz)/2 − dz² is +0.04, with z along the axis of Vzz. These counts move charge from anions to cations, so they compare only between sites with like neighbours, and to about 0.03 electron. A positive imbalance makes Vzz more positive, but uneven p orbitals, which aren't counted, often outweigh it.", "The isomer shift is against a source in Pt, from the density at the nucleus by a straight line that is fitted to the measured shifts of 12 sites. It misses those by nearly a fifth of their range, so the shift isn't given as a value.", "The remaining notes are on the crystal's structure and ground state.", "Another structure of this formula, one built by analogy in space group Fm-3m, lies 29 meV per atom below the crystal."]}, "run_times": {"this_property": ["r²SCAN single point with electric field gradients (4 atoms, 10,800 k-points): 98 s on 4 vCPUs (Intel Xeon).", "r²SCAN single point with electric field gradients on a coarser k-mesh as a check (4 atoms, 4,000 k-points): 1.9 min on 4 vCPUs (Intel Xeon).", "r²SCAN single point (4 atoms, 2,048 k-points): 35 s on 4 vCPUs (Intel Xeon).", "Together these used 17 vCPU-minutes."]}}